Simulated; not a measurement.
{"formula": "TaPd5As", "space_group": "P4/mmm", "property": "orbital make-up of the electronic states", "method": {"name": "r²SCAN, with Löwdin's projections of the states", "program": "our DFT code", "known_error": "In our tests on 61 crystals, our DFT code and VASP agreed within 0.05 eV on a centre and 1 point on a share nine times in ten, but another choice of orbitals often changes a share by 10 to 60% of itself, and typically moves a centre by 0.1 eV, or by 0.3 for an early metal's d and 0.7 for a metal's p."}, "notes": ["Our DFT code projects the states on free atoms' orbitals, made orthogonal by Löwdin's method, and our own script averages over energy, so counts and shares are approximate.", "A shell's centre is the mean energy of the middle 80% of its filled states, over all its element's atoms, and its marks are the means around their 10% and 90% points. Its count includes its share of the bonds, so a formally empty shell has one too.", "Energies are from the Fermi level, and states are counted down to −12 eV, or −17 for Ta 5d, As 4s and As 4p. A shell may have gaps between its marks, so its centre is a mean and needn't be a level. Weight in a distant band can pull a mark far out, and the centre too.", "Densities of states are of both spins, and are converged to about 5%, except beside narrow peaks and in dips. Those at the Fermi level are averaged over about 0.1 eV, so beside a steep edge they take in its tail.", "The rest of the states lies in shells that aren't named, such as most elements' outer s, or in no orbital, as between the atoms. Most metals' empty p shells aren't projected on, so their neighbours' counts and shares take in part of that weight.", "These states are calculated without spin–orbit coupling, which would split Ta 5d."], "values": {"filled_shells": {"Ta 5d": {"electrons_per_atom": 3.6, "centre_eV": -3.89, "lower_mark_eV": -6.0, "upper_mark_eV": -0.7}, "Pd 4d": {"electrons_per_atom": 9.2, "centre_eV": -4.01, "lower_mark_eV": -6.0, "upper_mark_eV": -2.2}, "As 4s": {"electrons_per_atom": 1.6, "centre_eV": -12.18, "lower_mark_eV": -13.2, "upper_mark_eV": -3.5}, "As 4p": {"electrons_per_atom": 3.6, "centre_eV": -4.86, "lower_mark_eV": -6.9, "upper_mark_eV": -1.0}}, "states_at_the_fermi_level_per_eV_per_atom": 0.57, "mean_states_per_eV_per_atom_in_ranges_from_the_fermi_level": {"−1.5 to 0 eV": 0.28, "−0.3 to 0 eV": 0.44, "0 to 0.3 eV": 0.81, "0 to 1.5 eV": 0.83}, "shares_at_the_fermi_level_percent": {"Pd 4d": 35, "Ta 5d": 34, "As 4p": 13, "As 4s": 2, "the rest": 16}, "states_at_the_fermi_level_per_eV_per_atom_of_its_element": {"Ta 5d": 1.37, "Pd 4d": 0.28, "As 4s": 0.096, "As 4p": 0.51}}, "structure": {"cell": {"a": 3.996, "c": 7}, "sites": [["Ta", "1a", 0, 0, 0], ["Pd", "1c", 0.5, 0.5, 0], ["Pd", "4i", 0, 0.5, 0.2735], ["As", "1d", 0.5, 0.5, 0.5]], "relaxed_in": "r²SCAN", "starting_structure": "a calculated one from the Alexandria database"}, "ground_state": {"method": "r²SCAN", "program": "our DFT code", "energy_above_hull_meV_per_atom": 46, "magnetic_order": "none"}, "notes_on_the_results": {"notes": ["Within 1.5 eV of the Fermi level the density of states, per eV and atom and averaged over about 0.1 eV, is highest (1.50) at +0.40 eV. It stays above half of that from +0.12 to +0.62 eV. Within 1.5 eV of the Fermi level it is lowest (0.10) at −1.00 eV."]}, "run_times": {"this_property": ["Our DFT code, r²SCAN single point with density of states (7 atoms, 405 k-points, 2,890-point k-mesh for the density of states): 34 s on 4 vCPUs (AMD EPYC)."]}}